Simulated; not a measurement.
{"formula": "KCoBr2F", "space_group": "P2_1/m", "property": "refractive index and optical absorption", "method": {"name": "r²SCAN+U+rVV10 by independent particles, moved to HSE06's gap, without excitons, local fields, phonons or spin–orbit coupling", "program": "dft", "known_error": "We have no test on magnets, and in our tests on 54 other crystals with direct gaps over 1.2 eV, it missed the refractive index measured below the gap by 3% on average."}, "notes": ["In a magnet one shift for all transitions is crude, and those within an ion's own shell, which colour many such crystals, are missing.", "The onsets share the error of HSE06's gap. In our tests on 44 magnetic insulators of 3d metals, HSE06 missed the measured gap, mostly an edge of absorption, by 0.7 eV on average, and was usually too wide.", "The remaining notes are on the crystal's structure and ground state.", "In our tests on five chlorides and bromides, the gap in r²SCAN with a U was up to 1.5 eV too narrow. We have tested no fluoride, whose gap may be several eV too narrow.", "r²SCAN+U+rVV10 can choose the wrong magnetic order, or give one to a crystal that really has none."], "caution": "The crystal's structure or ground state is in some doubt; see the notes after the results.", "structure": {"cell": {"a": 7.304, "b": 3.968, "c": 9.4, "beta": 121.41}, "sites": [["K", "2e", 0.2844, 0.25, 0.1517], ["Co", "2e", 0.031, 0.25, 0.6833], ["Br", "2e", 0.2278, 0.25, 0.5146], ["Br", "2e", 0.7308, 0.25, 0.14], ["F", "2e", 0.9017, 0.25, 0.8168]], "relaxed_in": "r²SCAN+U+rVV10 (U = 2.3 eV on Co)", "starting_structure": "a calculated one from the Alexandria database"}, "values": {"refractive_index_at_long_wavelengths": 1.78, "electronic_permittivity": 3.18, "refractive_index_at_589_nm": 1.82, "refractive_index_at_589_nm_by_polarisation": {"at 23° from a": 1.77, "at 54° from c": 1.82, "along b": 1.87}, "birefringence_at_long_wavelengths": 0.085, "birefringence_at_589_nm": 0.097, "abbe_number": 31, "onset_of_direct_absorption_at_1_per_μm_eV": 4.26, "onset_above_band_gap_eV": 0.21, "onset_of_direct_absorption_at_10_per_μm_eV": 4.85, "direct_absorption_at_589_nm_per_μm": 0, "efficiency_of_an_ideal_solar_cell_0.5_μm_thick_by_direct_absorption_percent": 0.0}, "ground_state": {"method": "r²SCAN+U+rVV10", "program": "dft", "energy_above_hull_meV_per_atom": 49, "magnetic_order": "antiferromagnetic"}, "notes_on_the_results": {"notes": ["Every transition is moved up by 1.01 eV, which makes the least direct gap 4.16 eV, as in HSE06. The band gap in HSE06 is 4.05 eV, and without phonons nothing is absorbed between the two.", "The transition across r²SCAN+U+rVV10's least direct gap is forbidden or nearly so: its Kane energy 2|p|²/m is under 0.01 eV. The first transition at that point whose mean Kane energy is 1 eV or more lies 1.64 eV higher.", "Some polarisation reaches 1 per μm at 4.17 eV, and each has done so by 4.51 eV. But they don't all reach it at once until 4.76 eV.", "Up to 11 eV, the mean ε₂, smoothed by 0.1 eV, has peaks of 1.7 at 5.1 eV, 1.5 at 5.7 eV, 3.7 at 8.0 eV and 4.3 at 9.8 eV.", "The remaining notes are on the crystal's structure and ground state.", "The crystal's relaxation moved far from the starting structure."]}, "run_times": {"this_property": ["HSE06 single point with band energies (20 atoms, 12 k-points, bands at 5 k-points, spin-polarised): 88 s on 16 vCPUs (Intel Xeon).", "r²SCAN+U+rVV10 single point with independent-particle optics (20 atoms, 84 k-points, 42-point k-mesh for the optics, 200 bands, k·p interpolation between the k-points, spin-polarised): 1.9 min on 16 vCPUs (Intel Xeon).", "r²SCAN+U+rVV10 single point with independent-particle optics (20 atoms, 84 k-points, 1 k-point for the optics, 59 empty bands, spin-polarised): 78 s on 16 vCPUs (Intel Xeon).", "Together these used 75 vCPU-minutes."]}}